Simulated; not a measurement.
{"formula": "Ag6Zn5Sn", "space_group": "P2/m", "property": "plasma frequency and Fermi velocity", "method": {"name": "r²SCAN", "program": "The DFT code and BoltzTraP2 26.3.1", "known_error": "In our tests on 28 metals, its plasma frequencies missed the measured ones by 13% in the median and were mostly too high, most of all in the magnets Fe and FeSn, at 1.7 and 2.6 times the measured."}, "notes": ["BoltzTraP2 interpolated the bands from 6291 irreducible k-points. The sums over the Fermi surface are at 300 K, without spin–orbit coupling. The plasma frequency is Drude's, unscreened. All electrons are taken to have one mean free path λ, which isn't calculated. Correlations that make electrons heavier are left out.", "The remaining notes are on the crystal's structure and ground state.", "r²SCAN puts grey tin, the reference for Sn, about 0.1 eV per atom too far below white tin, the metal (against the real difference in Mehl et al., arXiv:2010.07168). So a metal's formation energy can be about 0.1 eV too high for each Sn atom, as our fit to measured intermetallics also finds, with a wide scatter. That changes its energy above the hull only where elemental Sn is a competing phase."], "values": {"plasma_frequency_eV": 7.0, "rms_fermi_velocity_1e5_m_per_s": 11.0, "resistivity_times_mean_free_path_1e-16_ohm_m2": 11.7, "lowest_plasma_frequency_eV": 6.88, "highest_plasma_frequency_eV": 7.12, "resistivity_times_mean_free_path_along_best_axis_1e-16_ohm_m2": 11.4, "resistivity_times_mean_free_path_along_worst_axis_1e-16_ohm_m2": 12.2}, "structure": {"cell": {"a": 4.731, "b": 6.069, "c": 7, "beta": 99.6}, "sites": [["Ag", "2i", 0, 0.2359, 0], ["Ag", "4o", 0.2707, 0.2418, 0.6465], ["Zn", "1d", 0.5, 0, 0], ["Zn", "2m", 0.2279, 0, 0.3199], ["Zn", "2n", 0.2164, 0.5, 0.3324], ["Sn", "1e", 0.5, 0.5, 0]], "relaxed_in": "r²SCAN", "starting_structure": "a calculated one from the Alexandria database"}, "ground_state": {"method": "r²SCAN", "program": "dft", "energy_above_hull_meV_per_atom": 70, "magnetic_order": "none"}, "notes_on_the_results": {"notes": ["The plasma frequency is 7.12 eV at 10° from c, 6.99 along b and 6.88 at 10° from the normal to the bc plane, with a root mean square of 7.00. On their own k-mesh, these sums have 0.25 states per eV and atom at the Fermi level.", "The resistivity times λ is 11.4 × 10⁻¹⁶ Ω m² at 14° from [10−1], 11.6 along b and 12.2 at 8° from [101], with a harmonic mean of 11.7."]}, "run_times": {"this_property": ["r²SCAN single point with band energies, 17 runs (12 atoms, 250 k-points): from 15 s (bands at 312 k-points) to 77 s (bands at 899 k-points) on 16 vCPUs, summing to 8.9 min.", "BoltzTraP2, band interpolation and Boltzmann transport, 4 runs (12 atoms, 7 bands): from 12 s (312 irreducible k-points) to 30 s (2,214 irreducible k-points) on 4 vCPUs (Intel Xeon), summing to 75 s.", "BoltzTraP2, band interpolation and Boltzmann transport (12 atoms, 7 bands, 6,291 irreducible k-points): 1.9 min on 32 vCPUs (AMD EPYC).", "Together these used 3.5 vCPU-hours."]}}